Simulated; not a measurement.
{"formula": "FeRuRh6", "space_group": "P4/mmm", "property": "Bader charges", "method": {"name": "r²SCAN, with Bader's analysis of the density", "program": "our DFT code", "known_error": "In our tests on over 100 crystals, our DFT code's and VASP's mean charges of an element differed by 0.01 e in the median, and by about 0.3 e at most, in perchlorates, where our DFT code's match a calculation with all the electrons."}, "notes": ["A Bader charge is not an oxidation state: in a salt it's usually smaller, and in an alloy it also counts how the atoms share the space.", "Our own script averages the atoms' charges, and gives any maximum of the density on a bond between two like atoms of a non-metal or metalloid to those atoms.", "Electrons between the atoms, as in an electride, count as an atom's unless the density has a maximum there.", "The remaining notes are on the crystal's structure and ground state.", "r²SCAN puts the magnetic metals Cr, Fe and Co too low in energy beside many of their compounds, so one that has been made can seem unstable, most of all where that element is among its competing phases.", "A non-collinear magnetic order, of which none was calculated, may be lower.", "r²SCAN can give a metal moments that are too large, or that the real one lacks, and can choose the wrong order."], "structure": {"cell": {"a": 5.353, "c": 3.786}, "sites": [["Fe", "1a", 0, 0, 0], ["Ru", "1c", 0.5, 0.5, 0], ["Rh", "2f", 0, 0.5, 0], ["Rh", "4k", 0.251, 0.251, 0.5]], "relaxed_in": "r²SCAN", "starting_structure": "a calculated one from the Alexandria database"}, "values": {"mean_charges_e": {"Fe": 0.76, "Ru": 0.24, "Rh": -0.17}, "mean_basin_volumes_Å3": {"Fe": 10.0, "Ru": 13.4, "Rh": 14.2}}, "ground_state": {"method": "r²SCAN", "program": "our DFT code", "energy_above_hull_meV_per_atom": 20, "magnetic_order": "antiferromagnetic"}, "run_times": {"this_property": ["Our DFT code, r²SCAN single point with Bader charges (16 atoms, 8×8×8 k-mesh, spin-polarised): 27 s on 16 vCPUs (AMD EPYC)."]}}